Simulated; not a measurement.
{"formula": "Hg3Se2Cl2", "space_group": "I2_13", "property": "self-trapping of a carrier as a small polaron", "of": {"carrier": "electron"}, "method": {"name": "r²SCAN+rVV10 supercell at one k-point, searched from several distortions in PBEsol, with the carrier's self-interaction avoided by taking its energy from an orbital of the distorted, neutral cell and its forces from a run with a twentieth of it, and corrected for the cell's size", "program": "VASP 6.6.1, with our DFT code for the permittivities, and pydefect 0.10.1 for the correction", "known_error": "In 34 cases in oxides and halides, of which only three were free holes, it agreed with measurement on whether a carrier traps itself."}, "notes": ["A starting distortion around a single atom was calculated for Hg, and for no other element.", "The values leave out spin–orbit coupling.", "The remaining notes are on the crystal's structure and ground state.", "The gap in r²SCAN+rVV10 is typically 20 to 30% too narrow, by our tests."], "values": {"trapping_energy_eV": 0.0}, "structure": {"cell": {"a": 9.058}, "sites": [["Hg", "12b", 0.3084, 0, 0.25], ["Se", "8a", 0.2768, 0.2768, 0.2768], ["Cl", "8a", 0.0189, 0.0189, 0.0189]], "relaxed_in": "r²SCAN+rVV10", "starting_structure": "a measured one from the Crystallography Open Database"}, "ground_state": {"method": "r²SCAN+rVV10", "program": "our DFT code", "energy_above_hull_meV_per_atom": 0, "magnetic_order": "none"}, "notes_on_the_results": {"notes": ["The supercell has 56 atoms, and its images lie 12.8 Å apart. In that cell, at one mean-value k-point, away from Γ, VASP relaxed two starting distortions with PBEsol, and then with r²SCAN+rVV10 the two lowest that stayed localised. In r²SCAN+rVV10, at that k-point, the undistorted cell's lowest empty orbital is 44% on Hg, 43% on Se and 13% on Cl, counting only what lies within spheres about the atoms, which would miss much of it if it is s-like. The electron's level is the energy of the lowest empty orbital of the distorted, neutral cell.", "A localised electron is only metastable, and costs 0.21 eV more than a free one at the conduction-band bottom. So the trapping energy is given as 0. Its level lies 0.63 eV below that edge, and the distortion costs 0.84 eV.", "40% of its orbital is on one Hg, with 36% in all on two Se nearby. The Hg's 2 bonds to Se, of 2.54 Å, lengthen by 0.30 Å, and its 2 bonds to Cl, of 2.89 Å, lengthen by 0.13 Å.", "These energies already include pydefect's correction for the cell's small size, mostly for the ions' polarisation beyond it. It lowers the electron's energy by 0.18 eV and deepens its level by 0.36 eV, but those parts depend on the supercell, and only the totals belong to the crystal. The correction uses a high-frequency permittivity of 5.5, and a static permittivity of 14.2."]}, "run_times": {"this_property": ["Our DFT code, r²SCAN single point, 2 runs (14 atoms): 10 s (3×3×3 k-mesh) and 23 s (5×5×5 k-mesh) on 4 vCPUs (Intel Xeon).", "Our DFT code, r²SCAN single point with band energies, 2 runs (14 atoms, 3×3×3 k-mesh): 20 s (bands at 9 k-points) and 23 s (bands at 22 k-points) on 4 vCPUs (Intel Xeon).", "Our DFT code, r²SCAN DFPT Γ-point phonons, permittivity and Born charges with their ground state (14 atoms, 4×4×4 k-mesh, further k-points of its own for the field's response): 45 s on 16 vCPUs (AMD EPYC).", "pydefect, finite-size charge corrections, 4 runs: 3 s each on 4 vCPUs (AMD EPYC), summing to 12 s."]}}